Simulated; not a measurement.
{"formula": "Na2MnSc2S6", "space_group": "C2/m", "property": "effective masses", "method": {"name": "r²SCAN without spin–orbit coupling or phonons, as the bare bands' conductivity masses, averaged over each edge's carriers at 300 K", "program": "The DFT code and BoltzTraP2 26.3.1", "known_error": "We have no test on magnets, whose masses depend strongly on the functional."}, "notes": ["A carrier's mass is the harmonic mean over directions.", "The distance to the next band is the least at one k-point, among the states within 0.1 eV of the edge.", "A density-of-states mass is that of one band with both spins which would hold as many carriers.", "The moments are held in their order, which a real crystal may have lost at 300 K. Another order, even of nearly the same energy, can halve or double a heavy mass.", "Coordinates of k are in the reciprocal axes of the conventional cell.", "The remaining notes are on the crystal's structure and ground state.", "r²SCAN can choose the wrong magnetic order, or give one to a crystal that really has none."], "caution": "The crystal's structure or ground state is in some doubt; see the notes after the results.", "values": {"electron_mass_mₑ": 2.4, "electron_masses_by_direction_mₑ": {"at 9° from [101]": 1.8, "along b": 1.8, "at 3° from [10−1]": 7.7}, "electron_density_of_states_mass_mₑ": 4.2, "effective_density_of_conduction_states_at_300_K_per_cm3": 2.1e+20, "conduction_bottom_at": "zone-boundary point k = (0.5, 0.5, 0)", "distance_to_the_next_conduction_band_of_its_spin_eV": 0.1, "distance_to_the_conduction_bottom_of_the_other_spin_eV": 0.64, "hole_mass_mₑ": 0.73, "hole_masses_by_direction_mₑ": {"along b": 0.39, "along a": 0.68, "normal to the ab plane": 17}, "hole_density_of_states_mass_mₑ": 0.98, "effective_density_of_valence_states_at_300_K_per_cm3": 2.4e+19, "valence_top_at": "Γ", "distance_to_the_next_valence_band_of_its_spin_eV": 0.0, "distance_to_the_valence_top_of_the_other_spin_eV": 0.07}, "structure": {"cell": {"a": 6.318, "b": 10.837, "c": 7.008, "beta": 107.54}, "sites": [["Na", "4g", 0, 0.1689, 0], ["Mn", "2c", 0, 0, 0.5], ["Sc", "4h", 0, 0.333, 0.5], ["S", "4i", 0.2402, 0, 0.2941], ["S", "8j", 0.2262, 0.156, 0.7077]], "relaxed_in": "r²SCAN", "starting_structure": "a calculated one from the Alexandria database"}, "ground_state": {"method": "r²SCAN", "program": "dft", "energy_above_hull_meV_per_atom": 56, "magnetic_order": "ferromagnetic", "kind_of_order_is_decided_in_this_method": false}, "notes_on_the_results": {"notes": ["The remaining notes are on the crystal's structure and ground state.", "The magnetic order is undecided, since the lowest states are too close to rank with confidence.", "The gap depends on the order: in r²SCAN and on the same k-points, another state, with opposed spins and no net moment, has a gap that is 0.10 eV wider.", "Without a U, the gap in r²SCAN of a compound with moments on an open d shell can be several times too narrow."]}, "run_times": {"this_property": ["r²SCAN single point with band energies, 5 runs (11 atoms, 192 k-points, spin-polarised): from 13 s (bands at 320 k-points) to 38 s (bands at 265 k-points) on 16 vCPUs, summing to 2.3 min.", "BoltzTraP2, band interpolation and Boltzmann transport (11 atoms, 7 bands, 599 irreducible k-points): 8 s on 4 vCPUs (AMD EPYC).", "Together these used 38 vCPU-minutes."]}}